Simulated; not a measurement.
{"material": "amorphous Si₇₂Ge₂₈ oxide", "family": "silicate glasses and oxynitrides", "design": {"base": "Si", "second": "Ge", "second_percent": 28, "third": null, "third_percent": 0, "fourth": null, "fourth_percent": 0, "nitrogen": 0}, "nominal_atomic_percent": {"Ge": 9.33, "O": 66.67, "Si": 24.0}, "method": "One cell of this glass, which learned potentials quenched from the melt and DFT then relaxed. One cell's values scatter about the glass's. Springs kept the hot anions from pairing. So fast a quench leaves more disorder than a real glass has, and the composition may really crystallise or unmix. VASP then calculated the cells in r²SCAN+rVV10 at one k-point, without spin. A cell counts as relaxed if no force is over 0.15 eV/Å. A learned potential proposes how the ions follow a strain or a field, and directions in which it slides are pinned. That can leave one cell's modulus a fifth too high. The moduli are Voigt's averages, an upper bound. Neighbours are counted within 1.32 times the cation's usual distance to its three nearest anions, and their means are over the cations. The mean bond length averages each kind of bond's median. The formation energy is from the elements' crystals and molecules, whose runs had their own cutoff and k-meshes, with no correction. The electrons' responses are plain r²SCAN's. The spectrum is of independent electrons on a finer mesh, with the empty bands raised by HSE06's shift. Tauc's line is fitted where α is 30,000 to 100,000 per cm, and no gap is given where it ends well below the cells' lowest transitions. The index is at 633 nm, from ε∞ in a finite field, with that spectrum's dispersion.", "check_against_measurements": {"summary": "Against measurements on dense films and bulk glasses of oxides and oxynitrides, this method's mean error, and its root-mean-square error in a change, were: density 1% low and 5% (45 cases); Young's modulus 18% low and 21% (29 cases); index 1% high and 3% (34 cases); dielectric constant κ 3% low and 37% (76 cases); Tauc gap 13% low and 23% (31 cases, and 1 with no value). Over amorphous materials of all sorts, they were 1% high and 2% for 50 bond lengths, and 1% high and 13% for 53 coordination numbers. No formation energy or thermal conductivity was compared.", "properties": {"density": {"bar": "met", "least_change_taken_as_resolved": "12%"}, "Young's modulus": {"bar": "missed, with an error in a change of 21% (23% among films), against a bar of 11% and 64% for predicting no change", "least_change_taken_as_resolved": "26%"}, "refractive index": {"bar": "missed, with an error in a change of 4.1% among films, against a bar of 3.5% and 19% for predicting no change", "least_change_taken_as_resolved": "7%"}, "dielectric constant κ": {"bar": "missed, with an error in a change of 37% (45% among films), against a bar of 15% and 90% for predicting no change", "least_change_taken_as_resolved": "57%"}, "Tauc gap": {"bar": "missed, with an error in a change of 23%, against a bar of 9% and 39% for predicting no change", "least_change_taken_as_resolved": "26%"}, "mean bond length": {"bar": "missed, with an error in a change of 2.7% among films, against a bar of 2% and 22% for predicting no change", "least_change_taken_as_resolved": "4%"}, "mean coordination number": {"bar": "missed, with an error in a change of 13% (15% among films), against a bar of 10% and 69% for predicting no change", "least_change_taken_as_resolved": "17%"}}}, "atoms_in_the_cell": {"Ge": 9, "O": 66, "Si": 24}, "density_g_per_cm3": 2.52, "youngs_modulus_gpa": 63.882, "mean_coordination": 4.0, "mean_bond_length_angstrom": 1.658, "formation_energy_ev_per_atom": -2.628, "bulk_modulus_gpa": 40.967, "shear_modulus_gpa": 25.757, "failures": [], "structure_from_the_learned_potential": {"cubic_cell_side_angstrom": 11.64, "positions_angstrom": {"Ge": [[0.962, 6.273, 5.075], [9.152, 1.863, 4.088], [6.965, 1.397, 6.357], [4.843, 8.384, 10.039], [2.468, 2.626, 2.58], [4.776, 2.484, 4.596], [5.319, 6.832, 7.098], [2.398, 7.897, 0.459], [1.696, 6.545, 9.561]], "O": [[3.933, 5.951, 6.44], [0.499, 3.56, 11.446], [11.34, 4.527, 6.689], [3.714, 1.758, 3.419], [2.766, 4.783, 0.274], [7.551, 7.559, 1.331], [4.804, 7.922, 8.355], [7.064, 10.045, 0.73], [3.231, 6.898, 1.644], [9.142, 10.123, 7.674], [6.439, 8.903, 3.268], [2.549, 2.22, 0.867], [9.762, 0.868, 8.564], [5.859, 3.669, 3.914], [3.309, 5.812, 9.469], [4.162, 8.497, 4.255], [9.899, 3.158, 4.973], [0.877, 6.934, 6.684], [7.189, 3.711, 9.336], [9.783, 7.729, 6.588], [0.012, 9.44, 7.149], [10.886, 1.582, 0.939], [0.091, 2.762, 8.536], [0.859, 2.17, 3.032], [5.613, 7.247, 11.125], [2.181, 4.147, 7.541], [6.074, 7.837, 5.867], [6.492, 5.641, 7.632], [11.232, 9.027, 3.095], [10.978, 6.155, 4.541], [7.603, 4.884, 2.434], [0.499, 5.364, 9.092], [8.151, 10.957, 9.989], [5.541, 1.122, 5.378], [1.936, 4.862, 5.103], [1.545, 9.108, 1.305], [3.356, 8.712, 10.877], [8.266, 0.976, 5.28], [0.577, 11.313, 2.085], [1.24, 6.96, 11.187], [9.878, 2.77, 10.351], [8.785, 9.702, 2.606], [7.902, 8.35, 10.533], [4.751, 3.837, 8.33], [2.444, 8.982, 6.228], [7.273, 3.26, 0.372], [9.885, 9.905, 5.147], [5.829, 6.365, 3.802], [1.732, 8.09, 8.72], [5.775, 9.866, 10.054], [9.738, 3.91, 1.068], [5.181, 4.404, 10.771], [1.801, 7.438, 4.107], [2.755, 4.356, 2.758], [2.835, 3.196, 10.031], [8.25, 2.367, 2.682], [2.002, 9.968, 3.791], [7.611, 5.649, 11.074], [5.053, 5.006, 1.759], [8.938, 5.381, 5.913], [7.246, 0.4, 7.755], [3.866, 3.293, 5.806], [9.342, 3.282, 7.655], [10.35, 0.791, 3.46], [6.785, 3.095, 6.777], [9.037, 7.649, 4.125]], "Si": [[10.103, 9.328, 6.657], [3.468, 5.297, 1.627], [8.242, 3.614, 1.643], [2.63, 8.734, 4.624], [8.574, 11.405, 8.481], [11.496, 1.067, 2.354], [1.272, 8.412, 7.205], [0.915, 9.825, 2.589], [9.751, 9.092, 3.74], [10.154, 2.415, 8.792], [3.053, 4.589, 6.246], [6.088, 4.996, 3.006], [9.829, 4.063, 6.301], [6.335, 4.058, 7.993], [2.1, 3.373, 11.464], [3.972, 4.324, 9.673], [6.798, 4.251, 10.821], [9.648, 6.719, 5.317], [7.434, 9.054, 1.99], [0.637, 4.191, 7.976], [7.211, 7.165, 11.428], [5.653, 7.904, 4.279], [7.247, 9.853, 10.746], [10.665, 2.962, 0.118]]}}, "structure_relaxed_by_dft": {"cubic_cell_side_angstrom": 11.624, "positions_angstrom": {"Ge": [[0.952, 6.256, 5.066], [9.143, 1.854, 4.083], [6.955, 1.389, 6.354], [4.829, 8.368, 10.021], [2.465, 2.627, 2.573], [4.771, 2.477, 4.588], [5.315, 6.824, 7.08], [2.396, 7.882, 0.472], [1.692, 6.537, 9.558]], "O": [[3.927, 5.951, 6.412], [0.496, 3.56, 11.43], [11.313, 4.536, 6.682], [3.709, 1.747, 3.408], [2.768, 4.78, 0.277], [7.542, 7.55, 1.332], [4.794, 7.918, 8.333], [7.043, 10.03, 0.727], [3.248, 6.894, 1.652], [9.118, 10.096, 7.677], [6.429, 8.9, 3.264], [2.549, 2.218, 0.861], [9.753, 0.86, 8.545], [5.863, 3.664, 3.92], [3.314, 5.817, 9.461], [4.156, 8.472, 4.245], [9.894, 3.157, 4.954], [0.88, 6.916, 6.679], [7.183, 3.695, 9.317], [9.755, 7.711, 6.577], [0.008, 9.418, 7.136], [10.864, 1.577, 0.935], [0.091, 2.759, 8.518], [0.845, 2.192, 3.021], [5.601, 7.228, 11.107], [2.176, 4.159, 7.531], [6.079, 7.838, 5.86], [6.494, 5.639, 7.617], [11.217, 9.031, 3.103], [10.951, 6.15, 4.526], [7.61, 4.879, 2.44], [0.491, 5.357, 9.092], [8.144, 10.948, 9.987], [5.535, 1.109, 5.368], [1.927, 4.842, 5.084], [1.543, 9.091, 1.318], [3.351, 8.704, 10.875], [8.268, 0.972, 5.288], [0.596, 11.309, 2.079], [1.232, 6.944, 11.19], [9.859, 2.767, 10.333], [8.774, 9.704, 2.596], [7.884, 8.338, 10.514], [4.745, 3.845, 8.304], [2.449, 8.961, 6.227], [7.261, 3.247, 0.377], [9.857, 9.894, 5.149], [5.827, 6.356, 3.804], [1.73, 8.083, 8.72], [5.763, 9.853, 10.032], [9.729, 3.909, 1.07], [5.175, 4.387, 10.754], [1.791, 7.428, 4.103], [2.771, 4.353, 2.764], [2.826, 3.2, 10.008], [8.24, 2.352, 2.677], [2.002, 9.962, 3.798], [7.603, 5.632, 11.062], [5.066, 4.996, 1.751], [8.905, 5.366, 5.89], [7.232, 0.399, 7.757], [3.86, 3.282, 5.801], [9.323, 3.269, 7.634], [10.342, 0.777, 3.461], [6.778, 3.097, 6.75], [9.012, 7.647, 4.112]], "Si": [[10.08, 9.309, 6.656], [3.48, 5.292, 1.628], [8.233, 3.606, 1.644], [2.63, 8.72, 4.623], [8.562, 11.387, 8.477], [11.481, 1.07, 2.35], [1.273, 8.397, 7.202], [0.918, 9.822, 2.595], [9.732, 9.091, 3.736], [10.139, 2.409, 8.773], [3.048, 4.584, 6.23], [6.093, 4.988, 3.007], [9.809, 4.06, 6.285], [6.332, 4.054, 7.974], [2.097, 3.373, 11.442], [3.969, 4.323, 9.653], [6.792, 4.234, 10.804], [9.616, 6.707, 5.3], [7.422, 9.048, 1.986], [0.631, 4.194, 7.965], [7.201, 7.149, 11.414], [5.652, 7.896, 4.274], [7.232, 9.842, 10.728], [10.648, 2.961, 0.115]]}}, "run_times": ["melt and quench on the learned potential PET-MAD-S 1.6 (with VASP's single points, to correct its pressure), 6 runs (99 to 102 atoms): 7,422 to 16,449 s each on 4 vCPUs (AMD EPYC, Intel Xeon).", "r²SCAN+rVV10 relaxation in VASP, 6 runs (99 to 102 atoms): 571 to 1,143 s each on 16 vCPUs (AMD EPYC, Intel Xeon).", "r²SCAN response to a field in VASP, 4 runs (99 to 102 atoms): 835 to 2,663 s each on 16 vCPUs (AMD EPYC, Intel Xeon).", "r²SCAN response to a field in VASP (again, by damped steps, as the Born charges had missed their sum rule), 2 runs (99 atoms): 1,159 to 2,741 s each on 16 vCPUs (Intel Xeon).", "r²SCAN+rVV10 force constants in VASP, 4 runs (99 to 102 atoms): 839 to 1,893 s each on 16 vCPUs (AMD EPYC, Intel Xeon).", "r²SCAN+rVV10 elastic constants in VASP, 6 runs (99 to 102 atoms): 1,676 to 4,188 s each on 16 vCPUs (AMD EPYC, Intel Xeon).", "HSE06 levels in VASP, 4 runs (99 to 102 atoms): 164 to 266 s each on 16 vCPUs (AMD EPYC).", "r²SCAN optical spectrum in VASP, 4 runs (99 to 102 atoms): 563 to 1,052 s each on 16 vCPUs (AMD EPYC)."]}